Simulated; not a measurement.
{"formula": "Ni3PdPt12", "space_group": "P4/mmm", "property": "orbital make-up of the electronic states", "method": {"name": "r²SCAN, with Löwdin's projections of the states", "program": "our DFT code", "known_error": "In our tests on 61 crystals, our DFT code and VASP agreed within 0.05 eV on a centre and 1 point on a share nine times in ten, but another choice of orbitals often changes a share by 10 to 60% of itself, and typically moves a centre by 0.1 eV, or by 0.3 for an early metal's d and 0.7 for a metal's p."}, "notes": ["Our DFT code projects the states on free atoms' orbitals, made orthogonal by Löwdin's method, and our own script averages over energy, so counts and shares are approximate.", "A shell's centre is the mean energy of the middle 80% of its filled states, over all its element's atoms, and its marks are the means around their 10% and 90% points. Its count includes its share of the bonds, so a formally empty shell has one too.", "Energies are from the Fermi level, and states are counted down to −12 eV. A shell may have gaps between its marks, so its centre is a mean and needn't be a level. Weight in a distant band can pull a mark far out, and the centre too.", "Densities of states are of both spins, and are converged to about 5%, except beside narrow peaks and in dips. Those at the Fermi level are averaged over about 0.1 eV, so beside a steep edge they take in its tail.", "The rest of the states lies in shells that aren't named, such as most elements' outer s, or in no orbital, as between the atoms. Most metals' empty p shells aren't projected on, so their neighbours' counts and shares take in part of that weight.", "These states are calculated without spin–orbit coupling, which would split Pt 5d.", "The remaining notes are on the crystal's structure and ground state.", "r²SCAN can give a metal moments that are too large, or that the real one lacks, and can choose the wrong order."], "caution": "The crystal's structure or ground state is in some doubt; see the notes after the results.", "values": {"filled_shells": {"Ni 3d": {"electrons_per_atom": 8.7, "centre_eV": -2.05, "lower_mark_eV": -4.3, "upper_mark_eV": -0.5}, "Pd 4d": {"electrons_per_atom": 9.3, "centre_eV": -2.82, "lower_mark_eV": -5.6, "upper_mark_eV": -0.5}, "Pt 5d": {"electrons_per_atom": 8.9, "centre_eV": -3.55, "lower_mark_eV": -6.1, "upper_mark_eV": -0.8}}, "states_at_the_fermi_level_per_eV_per_atom": 1.29, "mean_states_per_eV_per_atom_in_ranges_from_the_fermi_level": {"−1.5 to 0 eV": 1.41, "−0.3 to 0 eV": 1.26, "0 to 0.3 eV": 1.29, "0 to 1.5 eV": 0.61}, "shares_at_the_fermi_level_percent": {"Pt 5d": 64, "Ni 3d": 26, "Pd 4d": 5, "the rest": 5}, "states_at_the_fermi_level_per_eV_per_atom_of_its_element": {"Ni 3d": 1.81, "Pd 4d": 0.99, "Pt 5d": 1.09}}, "structure": {"cell": {"a": 3.871, "c": 15.498}, "sites": [["Ni", "1a", 0, 0, 0], ["Ni", "2g", 0, 0, 0.2472], ["Pd", "1b", 0, 0, 0.5], ["Pt", "1c", 0.5, 0.5, 0], ["Pt", "1d", 0.5, 0.5, 0.5], ["Pt", "2h", 0.5, 0.5, 0.2468], ["Pt", "4i", 0, 0.5, 0.124], ["Pt", "4i", 0, 0.5, 0.3693]], "relaxed_in": "r²SCAN", "starting_structure": "a calculated one from the Alexandria database"}, "ground_state": {"method": "r²SCAN", "program": "our DFT code", "energy_above_hull_meV_per_atom": 10, "magnetic_order": "antiferromagnetic", "kind_of_order_is_decided_in_this_method": false}, "notes_on_the_results": {"notes": ["Within 1.5 eV of the Fermi level the density of states, per eV and atom and averaged over about 0.1 eV, is highest (1.68) at −0.90 eV. Within 1.5 eV of the Fermi level it is lowest (0.24) at the upper end of that range.", "The remaining notes are on the crystal's structure and ground state.", "The magnetic order is undecided, since the lowest states are too close to rank with confidence."]}, "run_times": {"this_property": ["Our DFT code, r²SCAN single point with density of states (32 atoms, 7×7×7 k-mesh, 12×12×12 k-mesh for the density of states, spin-polarised): 7.9 min on 16 vCPUs (Intel Xeon)."]}}